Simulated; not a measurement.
{"formula": "Ca8InN4", "space_group": "I4/m", "property": "orbital make-up of the electronic states", "method": {"name": "r²SCAN, with Löwdin's projections of the states", "program": "our DFT code", "known_error": "In our tests on 61 crystals, our DFT code and VASP agreed within 0.05 eV on a centre and 1 point on a share nine times in ten, but another choice of orbitals often changes a share by 10 to 60% of itself, and typically moves a centre by 0.1 eV, or by 0.3 for an early metal's d and 0.7 for a metal's p."}, "notes": ["Our DFT code projects the states on free atoms' orbitals, made orthogonal by Löwdin's method, and our own script averages over energy, so counts and shares are approximate.", "A shell's centre is the mean energy of the middle 80% of its filled states, over all its element's atoms, and its marks are the means around their 10% and 90% points. Its count includes its share of the bonds, so a formally empty shell has one too.", "What a shell has below the lowest energy that is counted, as in the 2s bands of N, O and F, is left out, so its count can be short.", "Energies are from the Fermi level, and states are counted down to −12 eV, or −17 for In 5s. A shell may have gaps between its marks, so its centre is a mean and needn't be a level. Weight in a distant band can pull a mark far out, and the centre too.", "Densities of states are of both spins, and are converged to about 5%, except beside narrow peaks and in dips. Those at the Fermi level are averaged over about 0.1 eV, so beside a steep edge they take in its tail.", "The rest of the states lies in shells that aren't named, such as most elements' outer s, or in no orbital, as between the atoms. Most metals' empty p shells aren't projected on, so their neighbours' counts and shares take in part of that weight.", "The empty d shell of Ca is projected on for the shares, and not for the counts.", "The d shell of Ca is wide enough to take in part of the neighbours' states, so its weight at the Fermi level can be too high.", "These states are calculated without spin–orbit coupling, which would split In 5p.", "The remaining notes are on the crystal's structure and ground state.", "r²SCAN can give a metal moments that are too large, or that the real one lacks, and can choose the wrong order."], "structure": {"cell": {"a": 12.377, "c": 3.646}, "sites": [["Ca", "8h", 0.0416, 0.3317, 0], ["Ca", "8h", 0.3043, 0.3479, 0], ["In", "2a", 0, 0, 0], ["N", "8h", 0.155, 0.6658, 0]], "relaxed_in": "r²SCAN", "starting_structure": "a calculated one from the Alexandria database"}, "values": {"filled_shells": {"In 5s": {"electrons_per_atom": 1.6, "centre_eV": -4.88, "lower_mark_eV": -5.9, "upper_mark_eV": -3.1}, "In 5p": {"electrons_per_atom": 3.2, "centre_eV": -0.92, "lower_mark_eV": -2.9, "upper_mark_eV": -0.2}, "N 2p": {"electrons_per_atom": 4.9, "centre_eV": -2.25, "lower_mark_eV": -3.0, "upper_mark_eV": -1.7}}, "states_at_the_fermi_level_per_eV_per_atom": 0.21, "mean_states_per_eV_per_atom_in_ranges_from_the_fermi_level": {"−1.5 to 0 eV": 0.26, "−0.3 to 0 eV": 0.28, "0 to 0.3 eV": 0.15, "0 to 1.5 eV": 0.27}, "shares_at_the_fermi_level_percent": {"In 5p": 39, "Ca 3d": 39, "N 2p": 8, "In 5s": 1, "the rest": 13}, "states_at_the_fermi_level_per_eV_per_atom_of_its_element": {"Ca 3d": 0.14, "In 5s": 0.024, "In 5p": 1.1, "N 2p": 0.055}}, "ground_state": {"method": "r²SCAN", "program": "our DFT code", "energy_above_hull_meV_per_atom": 31, "magnetic_order": "ferromagnetic"}, "notes_on_the_results": {"notes": ["Within 1.5 eV of the Fermi level the density of states, per eV and atom and averaged over about 0.1 eV, is highest (0.96) at the upper end of that range. Within 1.5 eV of the Fermi level it is lowest (0.095) at +0.30 eV."]}, "run_times": {"this_property": ["Our DFT code, r²SCAN single point with density of states, 6 runs (13 atoms, 19×19×19 k-mesh for the density of states, spin-polarised): from 3.9 min (10×10×10 k-mesh) to 7.4 min (15×15×15 k-mesh) on 16 vCPUs (AMD EPYC), summing to 30 min.", "Of these, the runs added for the analysis of the shells (methods run: r²SCAN) used 3.8 vCPU-hours.", "Of these, the runs added for the analysis of the Fermi level (methods run: r²SCAN) used 4.1 vCPU-hours.", "A calculation may also rest on runs that weren't added for it."]}}